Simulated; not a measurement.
{"formula": "BaCaAu10", "space_group": "Pmmm", "property": "optical response and colour of a metal", "method": {"name": "r²SCAN", "program": "dft", "known_error": "In our tests on 21 metals, its reflectance near 633 nm missed the measured one by 4 percentage points in the median, but by 19 to 28 in copper, TiN and AuAl₂, and in an earlier test by 38 in VN."}, "notes": ["The spectrum is that of independent particles, without local fields or spin–orbit coupling. The free electrons' damping isn't calculated, but taken as 0.1 eV. The transitions between bands are smeared by 0.1 eV, and their lifetimes, which would smooth peaks and dips, are left out.", "A reflectance is a flat surface's at normal incidence, and the colour is that of its mirror reflection in daylight. They and ε are means over polarisations. The film is free-standing and has that mean ε, and the sunlight is AM1.5G. The sphere is far smaller than the wavelength, and a value for a range is a mean over photon energy.", "r²SCAN puts the filled d bands of Au too high, so any transitions from them begin too low, in a true metal by some tenths of an eV.", "The lowest plasmon is taken as the first energy at which ε₁ rises through zero with an ε₂ under 2, or under 5 if that zero is sharp."], "values": {"unscreened_plasma_energy_of_free_electrons_eV": 5.31, "least_unscreened_plasma_energy_over_polarisations_eV": 4.23, "polarisation_of_plasmon_and_onset": "along a", "lowest_plasmon_eV": null, "interband_onset_eV": null, "reflectance_percent": {"450 nm": 45, "550 nm": 56, "633 nm": 63, "650 nm": 62}, "permittivity_at_633_nm": {"ε1": -4.5, "ε2": 12}, "interband_ε2": {"0.5 eV": 75, "0.75 eV": 23, "1 eV": 14, "1.25 eV": 9.9, "1.5 eV": 8.9, "2 eV": 12, "3 eV": 7.3, "5 eV": 5.1}, "plasmonic_quality_−ε1/ε2_at_633_nm": 0.39, "colour_CIELAB": {"L*": 80, "a*": 6, "b*": 12, "C*": 13}, "sunlight_absorbed_by_an_opaque_piece_percent": 34, "daylight_through_a_10_nm_film_percent": 42, "width_of_hyperbolic_range_eV": 0.0, "absorption_of_a_small_sphere_in_water_um2_per_um3": {"400 to 700 nm": 28, "700 to 1350 nm": 6.4}, "mean_interband_ε2_from_800_to_2500_nm": 20}, "structure": {"cell": {"a": 4.63, "b": 5.664, "c": 9.805}, "sites": [["Ba", "1a", 0, 0, 0], ["Ca", "1g", 0, 0.5, 0.5], ["Au", "1d", 0.5, 0, 0.5], ["Au", "1f", 0.5, 0.5, 0], ["Au", "2q", 0, 0, 0.3429], ["Au", "2r", 0, 0.5, 0.1824], ["Au", "4v", 0.5, 0.2508, 0.2531]], "relaxed_in": "r²SCAN", "starting_structure": "a calculated one from the Alexandria database"}, "ground_state": {"method": "r²SCAN", "program": "dft", "energy_above_hull_meV_per_atom": 3, "magnetic_order": "none"}, "notes_on_the_results": {"notes": ["The free electrons' plasma energy is 5.31 eV (7.0 along a, 4.3 along b and 4.2 along c). The plasmon is given for light polarised along a, where the crystal conducts best. That polarisation's ε₁ first rises through zero at 5.94 eV, but with an ε₂ of 3.3 that is too damped to count as a plasmon. With such a loss a zero counts only if its width is under a fifth of its energy, and this one's width is 5.33 eV. That polarisation has no plasmon up to 21 eV.", "For light polarised along a, the ε₂ of the transitions between bands is already over 1 at 0.3 eV, the lowest energy that is looked at, so no onset is given.", "At 633 nm, by axis, ε is −12 + 3.1i along a, −1.8 + 15i along b and 0.42 + 16i along c. Depending on the polarisation, it reflects 88% along a, 52% along b and 49% along c, a contrast of 38 points by the unrounded values.", "The absorption of a small sphere of it in water has no strong, clear peak between 0.5 and 5 eV, but rises to 75 μm² per μm³ by 5 eV. The sphere's plasmon needs ε₁ near −3.5 and a small ε₂.", "From 2.88 eV to 4.86 eV, ε₁ is negative for one polarisation and positive for another, and that is the widest of several such stretches. But to count as hyperbolic it has to be larger in size than ε₂ in both, and no such range is 0.05 eV wide. Within that stretch it comes nearest at 3.80 eV, where ε is −0.86 + 5.0i along a, 0.00 + 6.8i along b and 0.51 + 7.3i along c."]}, "run_times": {"this_property": ["r²SCAN single point with independent-particle optics (12 atoms, 252 k-points, 126-point k-mesh for the optics, 190 bands, k·p interpolation between the k-points): 3.4 min on 4 vCPUs (AMD EPYC)."]}}